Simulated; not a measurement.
{"formula": "Y2Ir5InGa2", "space_group": "P4/mbm", "property": "Bader charges", "method": {"name": "r²SCAN, with Bader's analysis of the density", "program": "our DFT code", "known_error": "In our tests on over 100 crystals, our DFT code's and VASP's mean charges of an element differed by 0.01 e in the median, and by about 0.3 e at most, in perchlorates, where our DFT code's match a calculation with all the electrons."}, "notes": ["Sites are numbered by element in the order of the structure's list, and are given only where an element's atoms differ by 0.05 e or more.", "A Bader charge is not an oxidation state: in a salt it's usually smaller, and in an alloy it also counts how the atoms share the space.", "Our own script averages the atoms' charges, and gives any maximum of the density on a bond between two like atoms of a non-metal or metalloid to those atoms.", "Electrons between the atoms, as in an electride, count as an atom's unless the density has a maximum there.", "The values leave out spin–orbit coupling."], "values": {"mean_charges_e": {"Y": 1.81, "Ir": -1.04, "In": 0.7, "Ga": 0.44}, "charges_of_unlike_sites_e": {"Ir1": -1.09, "Ir2": -1.03}, "mean_basin_volumes_Å3": {"Y": 13.6, "Ir": 21.4, "In": 15.6, "Ga": 11.0}}, "structure": {"cell": {"a": 9.724, "c": 3.632}, "sites": [["Y", "4g", 0.175, 0.675, 0], ["Ir", "2c", 0, 0.5, 0.5], ["Ir", "8j", 0.0673, 0.2098, 0.5], ["In", "2a", 0, 0, 0], ["Ga", "4g", 0.3765, 0.8765, 0]], "relaxed_in": "r²SCAN", "starting_structure": "a calculated one from the Alexandria database"}, "ground_state": {"method": "r²SCAN", "program": "our DFT code", "energy_above_hull_meV_per_atom": 57, "magnetic_order": "none"}, "run_times": {"this_property": ["Our DFT code, r²SCAN single point with Bader charges (20 atoms, 252 k-points): 32 s on 16 vCPUs (Intel Xeon)."]}}